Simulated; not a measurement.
{"formula": "Y6PdSi2", "space_group": "P-62m", "property": "a calculation that gave no result", "of": {"calculation": "magnetocrystalline anisotropy", "settings": {"functional": "r2SCAN", "self-consistent": false}}, "method": {"name": "magnetocrystalline anisotropy, for the crystal as relaxed in r²SCAN", "program": "dft"}, "notes": ["The remaining notes are on the crystal's structure and ground state.", "r²SCAN can give a metal moments that are too large, or that the real one lacks, and can choose the wrong order."], "structure": {"cell": {"a": 7.965, "c": 4.188}, "sites": [["Y", "3f", 0.4083, 0, 0], ["Y", "3g", 0.7408, 0, 0.5], ["Pd", "1a", 0, 0, 0], ["Si", "2d", "1/3", "2/3", 0.5]], "relaxed_in": "r²SCAN", "starting_structure": "a calculated one from the Open Quantum Materials Database"}, "ground_state": {"method": "r²SCAN", "program": "dft", "energy_above_hull_meV_per_atom": 72, "magnetic_order": "ferromagnetic"}, "notes_on_the_results": {"notes": ["The anisotropy is not settled, since the spins' response to spin–orbit coupling could not be solved."]}, "run_times": {"this_calculation": ["r²SCAN single point with force-theorem magnetic anisotropy, stopped by an error (9 atoms, 225 k-points, spin-polarised): 25 s on 16 vCPUs (AMD EPYC)."]}}